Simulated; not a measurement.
{"formula": "SrO2", "space_group": "C2/c", "property": "lattice thermal conductivity", "of": {"temperature_K": 300}, "method": {"name": "the phonons' Boltzmann equation with three-phonon, four-phonon and isotope scattering, and wave-like tunnelling between branches, on forces from r²SCAN", "program": "The DFT code, phono3py 4.13 and FourPhonon 1.3, with our own scripts for the force constants", "known_error": "In our test of r²SCAN near 300 K on 44 crystals that are bonded in three dimensions, it lay typically 13% above single crystals' measured values and 50% above polycrystals', and one in ten was off by a factor of 2."}, "notes": ["The conductivity is a mean over directions, for the perfect lattice as it is at 0 K, whether or not that survives to this temperature.", "The force constants were fitted to the forces in 244 randomly displaced supercells, with Born charges found by perturbation theory with r²SCAN.", "The strongest bonds set the cubic forces' share, which says little of a loosely held atom.", "The carriers' medians are weighted by the heat that each mode carries, and that of the free path needn't be the product of the other two. These medians follow whichever modes still carry the heat, so more scattering can raise them.", "Branches are counted from the lowest at each wavevector.", "The phonons' mesh has 1,890 wavevectors, and a listed mode's share of the heat is that of all its equivalent wavevectors together. The modes nearest Γ also stand for the longer waves that the mesh misses, so their shares, and those of the lowest frequencies, depend on the mesh. The four-phonon rates are sampled at random, so the lifetime and share of a mode that is scattered mostly that way can be far off.", "Tunnelling between branches is in the conductivity, and is left out of the shares of the heat and of the medians.", "Wavevectors q are in the reciprocal axes of the conventional cell.", "The remaining notes are on the crystal's structure and ground state.", "The gap in r²SCAN is typically 20 to 30% too narrow, by our tests."], "values": {"conductivity_W_per_m_K": 5.5, "conductivity_by_axis_W_per_m_K": {"a": 5.1, "b": 5.4, "c": 5.6}, "principal_conductivities_W_per_m_K": [5.0, 5.4, 6.0], "isotopically_pure_conductivity_W_per_m_K": 5.5, "conductivity_in_100_nm_grains_W_per_m_K": 4.2, "conductivity_by_axis_within_one_100_nm_grain_W_per_m_K": {"a": 4.1, "b": 4.3, "c": 4.0}, "frequency_below_which_heat_is_carried_in_100_nm_grains_cm-1": {"50%": 93, "90%": 197}, "percent_of_heat_by_the_lowest_three_branches_in_100_nm_grains": 64, "lattice_thermal_diffusivity_mm2_per_s": 2.3, "isochoric_heat_capacity_MJ_per_m3_K": 2.36, "heat_carriers": {"median_free_path_nm": 13, "median_speed_km_per_s": 2.8, "median_lifetime_ps": 4.5, "percent_of_heat_capacity_that_carries_half_the_heat": 2.5}, "frequency_below_which_heat_is_carried_cm-1": {"50%": 76, "90%": 183}, "percent_of_heat_by_frequency_cm-1": {"0 to 25": 6, "25 to 50": 27, "50 to 75": 17, "75 to 100": 13, "100 to 125": 11, "125 to 150": 9, "150 to 175": 5, "175 to 200": 4, "200 to 225": 3, "over 225": 4}, "percent_of_heat_by_branch": {"1": 18, "2": 30, "3": 24, "4": 8, "5": 7, "6": 3, "7 to 18": 11}, "modes_that_carry_the_most_heat": [{"branch": 3, "at": "q = (0, 0, 1/9)", "equivalent_wavevectors": 2, "frequency_cm-1": 33, "speed_km_per_s": 5.5, "lifetime_ps": 64, "percent_of_heat": 3.2}, {"branch": 2, "at": "q = (0, 1/15, 1/9)", "equivalent_wavevectors": 4, "frequency_cm-1": 25, "speed_km_per_s": 3.0, "lifetime_ps": 76, "percent_of_heat": 2.0}, {"branch": 3, "at": "q = (0, 1/15, 0)", "equivalent_wavevectors": 2, "frequency_cm-1": 30, "speed_km_per_s": 5.0, "lifetime_ps": 37, "percent_of_heat": 1.6}, {"branch": 1, "at": "q = (1/7, 1/15, 0)", "equivalent_wavevectors": 4, "frequency_cm-1": 28, "speed_km_per_s": 3.1, "lifetime_ps": 51, "percent_of_heat": 1.5}, {"branch": 2, "at": "q = (1/7, 0, −1/9)", "equivalent_wavevectors": 2, "frequency_cm-1": 18, "speed_km_per_s": 2.8, "lifetime_ps": 92, "percent_of_heat": 1.4}, {"branch": 3, "at": "q = (1/7, 0, 0)", "equivalent_wavevectors": 2, "frequency_cm-1": 39, "speed_km_per_s": 5.3, "lifetime_ps": 23, "percent_of_heat": 1.2}, {"branch": 3, "at": "q = (1/7, 1/15, −1/9)", "equivalent_wavevectors": 4, "frequency_cm-1": 48, "speed_km_per_s": 5.3, "lifetime_ps": 12, "percent_of_heat": 1.1}, {"branch": 3, "at": "q = (0, 1/15, 1/9)", "equivalent_wavevectors": 4, "frequency_cm-1": 45, "speed_km_per_s": 5.3, "lifetime_ps": 13, "percent_of_heat": 1.0}], "heat_capacity_weighted_anharmonic_linewidth_percent_of_frequency": 3.1, "that_linewidth_without_four_phonon_scattering_percent": 1.8, "cubic_forces_at_classical_thermal_displacements_percent_of_harmonic": 24, "four_phonon_percent_of_heat_carrying_phonons_scattering": 23, "tunnelling_percent_of_conductivity": 4}, "structure": {"cell": {"a": 7.45, "b": 3.738, "c": 7.242, "beta": 119.56}, "sites": [["Sr", "4e", 0, 0.1773, 0.25], ["O", "8f", 0.171, 0.3242, 0.0245]], "relaxed_in": "r²SCAN", "starting_structure": "a calculated one from the Open Quantum Materials Database"}, "ground_state": {"method": "r²SCAN", "program": "dft", "energy_above_hull_meV_per_atom": 0, "magnetic_order": "none"}, "notes_on_the_results": {"notes": ["The direction of the lowest principal value lies 12° from a.", "The conductivity would be 34% higher without four-phonon scattering, and 2% lower in the relaxation-time approximation.", "Our own correction for the longest sound waves, which phono3py's mesh samples poorly, gives 8% of the conductivity.", "The grains' walls are taken to scatter every phonon. The conductivity in grains includes 0.24 W/(m K) of tunnelling, which was calculated again with the walls' scattering added to the modes' widths. The values by axis within one grain include tunnelling.", "Tunnelling isn't calculated again for the mean values without four-phonon scattering and with one isotope of each element, but is held at 0.24 W/(m K).", "By the fitted force constants, the lowest optical mode at Γ is 111 cm⁻¹, moving the atoms mostly along b, with 96% of its kinetic energy on Sr; and the lowest mode of the waves that double the cell, at q = (0, 0, 1/2), is 57 cm⁻¹, with 79% of its kinetic energy on Sr and 21% on O. A mode can be low because its atoms are heavy, so these shares needn't show which atom is held most loosely.", "A separate calculation of its harmonic spectrum, by frozen waves, found no imaginary mode at its own wavevectors."]}, "run_times": {"this_property": ["Drawing of randomly displaced supercells: 2 s on 4 vCPUs (AMD EPYC).", "r²SCAN single point, 248 runs: from 5 s (18 atoms, 2×2×2 k-mesh) to 20 s (30 atoms, 18 k-points) on 4 vCPUs (AMD EPYC), summing to 39 min.", "r²SCAN DFPT permittivity and Born charges with their ground state (6 atoms, 108 k-points, further k-points of its own for the field's response): 8 s on 16 vCPUs (AMD EPYC).", "phono3py and FourPhonon, phonon Boltzmann transport with three-phonon scattering and randomly sampled four-phonon processes, after a fit of force constants to given forces (6 atoms, 1,890 three-phonon q-points): 5.9 min on 16 vCPUs (Intel Xeon).", "Together these used 4.2 vCPU-hours."]}}